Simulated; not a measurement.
{"formula": "BaSnS2", "space_group": "P2_1/m", "property": "effective masses", "method": {"name": "r²SCAN+rVV10 without spin–orbit coupling or phonons, as the bare bands' conductivity masses, averaged over each edge's carriers at 300 K", "program": "The DFT code and BoltzTraP2 26.3.1", "known_error": "In our tests against HSE06 with spin–orbit coupling, r²SCAN's mean masses were 8% off for the electrons of 12 semiconductors and 13% off for the holes of nine, which were mostly too light."}, "notes": ["A carrier's mass is the harmonic mean over directions.", "The distance to the next band is the least at one k-point, among the states within 0.1 eV of the edge.", "Spin–orbit coupling on its heavy atoms can change the masses markedly.", "Coordinates of k are in the reciprocal axes of the conventional cell."], "caution": "The crystal's structure or ground state is in some doubt; see the notes after the results.", "values": {"electron_mass_mₑ": 0.84, "electron_masses_by_direction_mₑ": {"at 4° from a": 0.54, "along b": 0.75, "at 4° from the normal to the ab plane": 2.5}, "electron_density_of_states_mass_mₑ": 1.3, "effective_density_of_conduction_states_at_300_K_per_cm3": 3.9e+19, "conduction_bottom_at": "near k = (0.45, 0, 0.17)", "distance_to_the_next_conduction_band_eV": 0.18, "hole_mass_mₑ": 0.95, "hole_masses_by_direction_mₑ": {"at 13° from a": 0.63, "along b": 0.82, "at 13° from the normal to the ab plane": 2.9}, "hole_density_of_states_mass_mₑ": 1.9, "effective_density_of_valence_states_at_300_K_per_cm3": 6.5e+19, "valence_top_at": "near k = (0.43, 0.01, −0.4)", "distance_to_the_next_valence_band_eV": 0.11}, "structure": {"cell": {"a": 4.558, "b": 4.31, "c": 11.845, "beta": 98.04}, "sites": [["Ba", "2e", 0.1983, 0.25, 0.3582], ["Sn", "2e", 0.2595, 0.25, 0.8734], ["S", "2e", 0.3028, 0.25, 0.6273], ["S", "2e", 0.3979, 0.25, 0.1113]], "relaxed_in": "r²SCAN+rVV10", "starting_structure": "a calculated one from the Open Quantum Materials Database"}, "ground_state": {"method": "r²SCAN+rVV10", "program": "dft", "energy_above_hull_meV_per_atom": 97, "magnetic_order": "none"}, "notes_on_the_results": {"notes": ["The remaining notes are on the crystal's structure and ground state.", "The crystal lies 97 meV per atom above another structure of this formula, a measured one (COD 2106986) in space group P2_1/c.", "At its size, the gap in r²SCAN+rVV10 is typically 20 to 40% too narrow, by our tests, and can be under half the real one."]}, "run_times": {"this_property": ["r²SCAN+rVV10 single point with band energies, 5 runs (8 atoms, 50 k-points): from 4 s (bands at 75 k-points) to 7 s (bands at 320 k-points) on 16 vCPUs (AMD EPYC), summing to 27 s.", "r²SCAN+rVV10 single point with band energies (8 atoms, 50 k-points, bands at 2 k-points): 6 s on 4 vCPUs (Intel Xeon).", "BoltzTraP2, band interpolation and Boltzmann transport (8 atoms, 4 bands, 573 irreducible k-points): 4 s on 4 vCPUs (AMD EPYC).", "Together these used 7.9 vCPU-minutes."]}}